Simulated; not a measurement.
{"property": "XPS core-level shifts at a defect", "host": "diamond", "formula": "C", "space_group": "Fd-3m", "defect": "B on a site of C next to Be on a site of C", "symbol": "B_C–Be_C(-1)", "charge": -1, "series": ["Core-level shifts of Be in diamond", "Core-level shifts of B in diamond", "Core-level shifts of the host's atoms around a guest on a site of C next to Be on a site of C in diamond"], "method": "Every value is calculated by DFT, and not measured, in the plane-wave PAW program VASP 6.6.1. The cell has 216 sites, on a lattice from r²SCAN in our DFT code, with one mean-value k-point, a cutoff of 410 eV and the PAW files B_GW, Be_GW and C. The start is the lowest state of this charge in an earlier search of many sites, shapes and spins, in r²SCAN and HSE06. Its relaxation is in the meta-GGA r²SCAN, as a closed shell. That state's bonds, charges and core levels are used to choose at most three atoms, within 5.5 Å of the defect. On that structure, r²SCAN, the screened hybrid HSE06 and the GGA PBEsol give each one's binding energy as the difference of two total energies (ΔSCF), without and with a whole core hole. Its electron leaves the cell, the valence electrons relax, and the atoms and the other core electrons are held. The hole has no spin, and there is no spin–orbit coupling. Such an energy holds a constant of the PAW file, so only its shift is given, from a reference in the same supercell. Our own code aligns each cell with the perfect one by its far atoms' core levels, and takes out the potential of a charged defect's images, as Kumagai and Oba's point charges (Phys. Rev. B 89, 195205) in the crystal's calculated static permittivity. The warm-ups start from neutral atoms' density, which in a charged cell draws a harmless warning from VASP's mixer (BRMIX).", "definitions": "A positive shift is to a higher binding energy. It's that between two peaks of one sample, with one Fermi level, in the limit of few defects. A defect that moves the Fermi level also moves all the peaks together, which isn't counted. A charged defect's own potential is counted, with no screening by free carriers or by a nearby defect of the other sign. The initial-state part is from the Kohn–Sham core level in the ground state, and the screening part is the rest, which is negative where the electrons screen the hole better than at the reference. The final state is the one that an SCF with a closed shell reached, and there are no satellites, widths or intensities. Few atoms lie beside a dilute defect, so a shift doesn't show that its peak could be seen. A small v is a vacancy.", "lab_check": "This method missed its lab check, whose mark was a mean miss of 25%. On 36 shifts of a host's atom with one or two known bonds changed, r²SCAN's mean miss was 0.63 eV, or 56% of the measured shifts' mean size (59% in HSE06 and 52% in PBEsol). Of the 34 that were measured at 0.3 eV or more, it gave 33 the right sign and 1 almost no shift, but it gave the smaller shift of Si–H in silicon the wrong sign. All are lines of O, C, Si, Ge or As, so no metal's line was checked, and none was measured at a lone defect in a bulk crystal. They are of the same bond at a surface, at an interface or in a film, where its strain, screening and charge differ. Our shift was too large in 13 of the 14 where our defect was charged (mostly O–H), and too small in 15 of the 22 where it was neutral. On 6 shifts between two forms of a guest, mostly in heavily doped or implanted samples, r²SCAN's mean miss was 2.55 eV (89%), with every sign right. Most of that miss is from two shifts in SiO₂ between forms of opposite charge, which it made about 2.5 times too large.", "known_error": "In our tests in r²SCAN, a cell about twice as large moved 35 shifts at 16 charged defects by a mean 0.02 eV (1.5% of their mean size) and at most 0.08, and 12 shifts at 6 neutral ones by a mean 0.04 eV (6%) and at most 0.15, at a deep defect in silicon. A cutoff of 600 eV with harder PAW files for the light elements moved 20 shifts by a mean 0.01 eV (0.7%). Like atoms' core levels in the perfect cells differ by up to 0.04 eV, and mostly by under 0.01, so a shift of under 0.1 eV means little. Searching 61 defects again, with three times the random moves, found a lower state at 7 of their 183 stable charges (4%).", "notes": ["With one k-point, atoms that should be alike beside a deep defect in silicon can differ in their places and shifts, and the most shifted of them is the one given. This host has shown the same error.", "For Be 1s, r²SCAN's initial-state shifts are rough, and so are its screening parts. The whole shifts aren't affected.", "In our test on one pair of gas molecules, the frozen core of this PAW file for B made the B 1s shift 7% larger than all-electron ΔSCF's in PySCF."], "lines": [{"line": "Be 1s", "atom": "Be1", "which": "the defect's own Be", "neighbours_in_r²SCAN": "3 C at 1.60 Å and 1 B at 2.02 Å", "against": "the line of Be_C(-2) in the same crystal", "shift_eV": {"r²SCAN": 2.97, "HSE06": 3.15, "PBEsol": 2.92}, "agreement_between_methods": "The three methods agree on the sign. They span 0.23 eV, or 8% of their mean size.", "parts_in_r²SCAN_eV": {"initial_state": 2.99, "screening": -0.02}, "alignment_and_images_included_in_r²SCAN_eV": 0.63, "reference_sites_in_r²SCAN": [{"neighbours": "4 C at 1.64 to 1.65 Å"}]}, {"line": "B 1s", "atom": "B2", "which": "the defect's own B", "neighbours_in_r²SCAN": "3 C at 1.53 Å and 1 Be at 2.02 Å", "against": "the line of B_C(-1) in the same crystal", "note": "With the hole the far atoms feel only part of the charge that they do of a hole in the perfect crystal (59% in r²SCAN and 63% in PBEsol). So some charge may have fallen towards that hole, or another final state may lie close by, and this shift is less sure.", "shift_eV": {"r²SCAN": 1.49, "HSE06": 1.86, "PBEsol": 1.39}, "agreement_between_methods": "The three methods agree on the sign. They span 0.47 eV, or 30% of their mean size.", "parts_in_r²SCAN_eV": {"initial_state": 2.06, "screening": -0.57}, "alignment_and_images_included_in_r²SCAN_eV": -0.01, "reference_sites_in_r²SCAN": [{"neighbours": "4 C at 1.58 Å"}]}, {"line": "C 1s", "atom": "C6", "which": "the C whose bonds the defect changes most, or one of several such, which is on or near a site of its own, 1.6 Å from the nearest part of the defect", "neighbours_in_r²SCAN": "3 C at 1.50 to 1.54 Å and 1 Be at 1.60 Å", "against": "the line of C in the perfect crystal", "shift_eV": {"r²SCAN": -2.95, "HSE06": -2.99, "PBEsol": -2.87}, "agreement_between_methods": "The three methods agree on the sign. They span 0.12 eV, or 4% of their mean size.", "parts_in_r²SCAN_eV": {"initial_state": -2.93, "screening": -0.02}, "alignment_and_images_included_in_r²SCAN_eV": -0.64, "reference_sites_in_r²SCAN": [{"neighbours": "4 C at 1.54 Å"}]}], "structure_in_r²SCAN": {"shape": "One Be lies on a 4-fold site of C, with 3 C at 1.60 Å and 1 B at 2.02 Å. One B lies on a 4-fold site of C, with 3 C at 1.53 Å and 1 Be at 2.02 Å. Those two atoms are 2.02 Å apart.", "largest_force_eV_per_Å": 0.02, "triplet_above_the_closed_shell_at_this_structure_and_k_point_eV": 2.12, "nearest_and_most_shifted_atoms": {"columns": "atom, x, y and z (Å from the defect's middle), and initial-state shift (eV; B 1s, Be 1s and C 1s) from its own site in the perfect crystal, or for one of the defect's own atoms from its reference", "rows": ["Be1 -0.582 -0.583 -0.583 +2.99", "B2 0.582 0.583 0.583 +2.06", "C3 -0.473 1.369 1.369 -1.65", "C4 1.367 -0.475 1.368 -1.63", "C5 1.367 1.367 -0.475 -1.63", "C6 0.574 -1.362 -1.363 -2.93", "C7 -1.359 0.576 -1.361 -2.89", "C8 -1.359 -1.361 0.576 -2.89", "C9 -2.206 -2.207 -0.401 -0.69", "C10 -2.206 -0.401 -2.207 -0.69", "C11 -0.399 -2.208 -2.208 -0.71", "C12 2.254 2.254 0.459 -0.41", "C13 2.254 0.459 2.254 -0.41", "C14 0.459 2.255 2.255 -0.43", "C15 -1.331 2.261 0.468 -0.85", "C16 -1.331 0.468 2.261 -0.85", "C17 1.385 -2.223 -0.437 -1.05", "C18 1.385 -0.437 -2.223 -1.05"]}, "references": {"B_C(-1)": "One B lies on a 4-fold site of C, with 4 C at 1.58 Å.", "Be_C(-2)": "One Be lies on a 4-fold site of C, with 4 C at 1.64 to 1.65 Å."}, "primitive_cell_Å": ["0.0000 1.7799 -1.7799", "-1.7799 -1.7799 0.0000", "0.0000 1.7799 1.7799"], "supercell_matrix": [[-3, 0, 3], [-3, 0, -3], [-3, -6, -3]], "nearest_image_Å": 10.7}, "run_times": ["r²SCAN relaxation in VASP, with core levels and a triplet's single point, 3 runs (216 atoms): 262 to 461 s each on 16 vCPUs (AMD EPYC).", "r²SCAN relaxation of the perfect cell in VASP, with core levels and Bader charges (216 atoms): 156 s on 16 vCPUs (AMD EPYC).", "r²SCAN single point in VASP, and its Bader charges in critic2 (216 atoms): 141 s on 16 vCPUs (AMD EPYC).", "r²SCAN single points without a core hole and with each, in VASP, from a semilocal warm-up, 4 runs (216 atoms): 139 to 334 s each on 16 vCPUs (AMD EPYC, Intel Xeon).", "HSE06 single point without a core hole, in VASP, from a semilocal warm-up, 4 runs (216 atoms): 279 to 385 s each on 16 vCPUs (AMD EPYC, Intel Xeon).", "HSE06 single point with a core hole, in VASP, from a semilocal warm-up, 6 runs (216 atoms): 294 to 433 s each on 16 vCPUs (AMD EPYC, Intel Xeon).", "PBEsol single points without a core hole and with each, in VASP, from a semilocal warm-up, 4 runs (216 atoms): 107 to 156 s each on 16 vCPUs (AMD EPYC, Intel Xeon).", "PBEsol single point without a core hole, in VASP, from a semilocal warm-up (216 atoms): 80 s on 16 vCPUs (AMD EPYC)."]}